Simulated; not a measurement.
{"formula": "C9H3F5O2", "space_group": "P-1", "property": "relaxed structure and formation energy", "method": {"name": "r²SCAN+rVV10", "program": "dft", "known_error": "On molecular and organic crystals with hydrogen in our tests, none with a Hubbard U, it put 14 formation energies 0.1 eV per atom below their measured enthalpies, and made volumes 5% too small, on average. Its competing phases and elements may have used any of our builds. Put on one zero, their energies agreed within 0.13 meV per atom in nine of ten, but about one magnetic run in fifty ended in another state."}, "notes": ["The hull is built from a list of measured and predicted phases of these elements, in the same method. Most of those were relaxed by a learned potential and then loosely by DFT, which in a few left the potential's cell as it was.", "The cohesive energy is relative to free atoms, and not to free molecules.", "An organic compound can lie far above the hull and still keep, since its bonds change only over high barriers.", "The groups are judged by their atoms' distances, and leave out bonds to metals.", "A label such as C1 counts that element's sites, in the structure's order.", "The formation energy is relative to graphite, H₂ molecules, O₂ molecules and F₂ molecules.", "Our list of phases has no other structure of this formula, so none was compared.", "In a crystal of molecules, the gap in r²SCAN+rVV10 was typically 35 to 45% narrower than by G₀W₀ in our tests."], "structure": {"cell": {"a": 4.268, "b": 7.463, "c": 12.717, "alpha": 94.28, "beta": 92.34, "gamma": 103.95}, "sites": [["C", "2i", 0.004, 0.1153, 0.2907], ["C", "2i", 0.0219, 0.7397, 0.7678], ["C", "2i", 0.0266, 0.2217, 0.9326], ["C", "2i", 0.0503, 0.3968, 0.8845], ["C", "2i", 0.1673, 0.5947, 0.1933], ["C", "2i", 0.1866, 0.4374, 0.2509], ["C", "2i", 0.2464, 0.1406, 0.3702], ["C", "2i", 0.4276, 0.4574, 0.3325], ["C", "2i", 0.4607, 0.3131, 0.391], ["H", "2i", 0.2471, 0.5116, 0.9152], ["H", "2i", 0.2303, 0.1085, 0.037], ["H", "2i", 0.3509, 0.7211, 0.2169], ["O", "2i", 0.1862, 0.9207, 0.0933], ["O", "2i", 0.2573, 0.2325, 0.0068], ["F", "2i", 0.2067, 0.0483, 0.7274], ["F", "2i", 0.2598, 0.7743, 0.843], ["F", "2i", 0.2708, 0.0003, 0.4252], ["F", "2i", 0.3009, 0.6608, 0.5343], ["F", "2i", 0.3611, 0.3797, 0.6441]], "relaxed_in": "r²SCAN+rVV10", "before_relaxation": {"source": "a measured one from the Crystallography Open Database", "space_group": "P-1", "cell": {"a": 4.32, "b": 7.492, "c": 13.225, "alpha": 93.61, "beta": 93.91, "gamma": 103.77}, "sites": [["C", "2i", 0.0033, 0.1201, 0.2903], ["C", "2i", 0.0239, 0.7361, 0.7674], ["C", "2i", 0.0291, 0.2217, 0.9325], ["C", "2i", 0.0527, 0.3959, 0.8842], ["C", "2i", 0.1612, 0.5972, 0.1929], ["C", "2i", 0.18, 0.4395, 0.2505], ["C", "2i", 0.2427, 0.1465, 0.3684], ["C", "2i", 0.4181, 0.4601, 0.3306], ["C", "2i", 0.452, 0.3177, 0.3883], ["H", "2i", 0.2174, 0.502, 0.9074], ["H", "2i", 0.2276, 0.1339, 0.0336], ["H", "2i", 0.3193, 0.7081, 0.2125], ["O", "2i", 0.178, 0.9195, 0.0934], ["O", "2i", 0.2545, 0.2346, 0.0068], ["F", "2i", 0.2034, 0.0434, 0.7283], ["F", "2i", 0.2609, 0.771, 0.8417], ["F", "2i", 0.2699, 0.0072, 0.4232], ["F", "2i", 0.3123, 0.6552, 0.537], ["F", "2i", 0.3732, 0.377, 0.6468]]}}, "values": {"formation_energy_eV_per_atom": -0.71, "energy_above_hull_meV_per_atom": 306, "cohesive_energy_eV_per_atom": 5.26, "band_gap_eV": 2.81, "gap_is_direct": false, "least_direct_gap_eV": 2.89, "density_g_per_cm3": 2.02, "volume_Å3_per_atom": 10.3, "magnetic_order": "none", "covalent_groups_of_non_metals_per_formula_unit": {"C9H3F5O2": 1}, "dimensions_of_bonding": 0, "is_polar": false, "nearest_neighbours_Å": {"H–O": 1.01, "C–H": 1.08, "C–O": 1.23, "C–F": 1.32, "C–C": 1.35}, "neighbours": {"C1, C2, C7, C8 and C9": "1 F at 1.32 to 1.33 Å and 2 C at 1.38 to 1.40 Å", "C3": "2 O at 1.23 and 1.32 Å (123° apart) and 1 C at 1.47 Å", "C4 and C5": "1 H at 1.08 Å and 2 C at 1.35 to 1.47 Å (C–C–C 119 to 128°)", "C6": "3 C (2 at 1.40 and 1 at 1.45 Å)", "H1 and H3": "1 C at 1.08 Å", "H2": "1 O at 1.01 Å, facing 1 O at 1.60 Å (O–H···O 176°)", "O1": "1 C at 1.23 Å", "O2": "1 H at 1.01 Å and 1 C at 1.32 Å", "F1, F2, F3, F4 and F5": "1 C at 1.32 to 1.33 Å"}, "lowest_mixture_of_other_formulas": [{"formula": "C", "share_of_atoms": 0.395}, {"formula": "HF", "space_group": "Cmc2_1", "share_of_atoms": 0.316, "formation_energy_eV_per_atom": -1.678, "structure_is_from": "our own calculations"}, {"formula": "CO2", "space_group": "Pa-3", "share_of_atoms": 0.158, "formation_energy_eV_per_atom": -1.384, "structure_is_from": "the Materials Project"}, {"formula": "CF4", "space_group": "C2/c", "share_of_atoms": 0.132, "formation_energy_eV_per_atom": -2.036, "structure_is_from": "the Materials Project"}], "energy_above_that_mixture_meV_per_atom": 306}, "measured": ["Measured at 100 K: a = 4.320 Å, b = 7.492 Å, c = 13.225 Å, α = 93.61°, β = 93.91° and γ = 103.77° (Navarrete et al., Acta Crystallographica E, 2013; COD 2238620). The relaxed volume is 5.3% smaller. In the measured cell, the relaxed fractional coordinates put every atom but H within 0.08 Å of its measured place, and every H within 0.21 Å. A measured place of H is often rough, above all where it was found with X-rays, which hardly see H and put it too near the atom that it is bonded to.", "Measured: volume 10.88 Å³/atom (100 K, diffraction)."], "notes_on_the_results": {"notes": ["DFT reaches this structure both by itself and after a learned potential has taken the relaxation's first steps. No distortion of lower symmetry was looked for, except any that an order of spins or orbitals brings, so the crystal may be unstable against one.", "Its volume ends 5% smaller than in the measured structure from which it began. The calculation leaves out thermal and zero-point expansion.", "The strongest bonds, judged by their lengths, form separate C₉H₃O₂F₅ groups, and the shortest contact between those is H–O at 1.60 Å. Between atoms other than H it is O–O at 2.61 Å.", "No moments survive from a start with parallel spins.", "The band gap is indirect, from the zone-boundary point k = (0.5, 0, 0) to Γ. The least direct gap lies at the zone-boundary point k = (0, 0.5, 0). Here k is in the reciprocal axes of the conventional cell."]}, "run_times": {"relaxation_and_ground_state": ["The learned potential PET-MAD, first guess at the structure, which DFT may not use (38 atoms): 20 s on 4 vCPUs (Intel Xeon).", "r²SCAN+rVV10 single point, 2 runs (38 atoms, 30 k-points, spin-polarised): 10 to 14 s each on 16 vCPUs (AMD EPYC).", "r²SCAN+rVV10 relaxation, 5 runs (38 atoms): from 10 s (30 k-points, 2 steps) to 22 s (30 k-points, 13 steps) on 16 vCPUs (AMD EPYC), summing to 79 s.", "r²SCAN+rVV10 single point with band energies, 2 runs (38 atoms, 30 k-points): 15 s (bands at 45 k-points) and 18 s (bands at 107 k-points) on 16 vCPUs (Intel Xeon).", "Together these used 38 vCPU-minutes."]}}